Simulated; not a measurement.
{"series": "Ru(PhEt)* → Ru(cyclo[C(CH2CH2)CHCHCHCHCH])* + H* (PhEt is ethylbenzene, C8H10) on Ru(10-15)", "what_changes": "the layer that covers the face", "about": "These values are gathered from the members' own records, and the series may have further members that aren't given here. A pair of members is compared in the methods that have both. The methods disagree on it if two put it in opposite orders, each by more than any stated margin, and it's otherwise too close to tell if one is within that margin. Signs are counted likewise. A percentage is null where the mean size is within the margin. Agreement between methods doesn't show that they're right.", "quantities": [{"quantity": "the top above the reactants, in eV", "methods_and_checks": ["Plane-wave PAW DFT. rev-vdW-DF2 made the structures and vibrations, from starts that learned potentials proposed, and r²SCAN+rVV10, optB88-vdW and RPBE are single points on those structures. optB88-vdW is close kin to rev-vdW-DF2, so their agreement shows little. RPBE has no dispersion, so it binds large fragments too weakly, to the slab and to each other. A star marks what is adsorbed. Energies are electronic, with no zero-point energy unless they say so. PET-MAD ran with D3 dispersion. A covered cell keeps its whole layer, and no barrier to getting through that is counted. Against 15 barriers of small molecules on Ru, Rh, Ir and NiAl, derived from measurements (three are those of functionals that match molecular beams, one of them RPBE), the mean absolute error was 0.41 eV (46% of the mean size) in rev-vdW-DF2, 0.50 (55%) in r²SCAN+rVV10, 0.35 (39%) in optB88-vdW and 0.16 (18%) in RPBE. On average rev-vdW-DF2 put the 7 from the gas 0.56 eV (77%) too low, the 5 splittings on the surface 0.29 eV (31%) too low and the 3 recombinations 0.28 eV (22%) too high. In rev-vdW-DF2, 29 differences between them of over 0.2 eV (0.87 on average) were 58% off, and 86% had the right sign. So rev-vdW-DF2 missed our pass mark (0.2 eV and 25%, with differences under 50% off and 85% right in sign). RPBE met it. Trends between faces are barely tested. No measured case had a halogen, a precursor or a large ligand, or was on Mo or a silicide. That check is of clean faces. Among spectators only two values were checked, water's binding among O on Ru and CO's barrier to burning among O on Rh (with 0.44 of a layer, against the measured 0.5), and the mean absolute error was 0.18 eV (20% of the mean size) in rev-vdW-DF2, 0.33 (37%) in r²SCAN+rVV10, 0.18 (21%) in optB88-vdW and 0.27 (30%) in RPBE. These are too few for a pass."], "members": [{"member": "none", "rev-vdW-DF2": 0.41, "r²SCAN+rVV10": 0.46, "optB88-vdW": 0.44, "RPBE": 0.41}, {"member": "O*, 18 in the cell, or 13.3 a nm²", "note": "Its own record lists doubts.", "rev-vdW-DF2": 2.22, "r²SCAN+rVV10": 2.21, "optB88-vdW": 2.25, "RPBE": 2.62}], "agreement": {"margin": 0.05, "all methods but RPBE": {"on_each_member's_sign": {"agree": 2, "disagree": 0}, "on_each_pair's_order": {"agree": 1, "disagree": 0}}, "all methods": {"on_each_member's_sign": {"agree": 2, "disagree": 0}, "on_each_pair's_order": {"agree": 1, "disagree": 0}}, "r²SCAN+rVV10 against rev-vdW-DF2": {"on_each_member's_sign": {"agree": 2, "disagree": 0}, "on_each_pair's_order": {"agree": 1, "disagree": 0}, "mean_difference": 0.02, "mean_absolute_difference_as_percent_of_the_mean_size": 2.3, "mean_absolute_difference_in_changes_between_members_as_percent_of_their_mean_size": 3.3}, "optB88-vdW against rev-vdW-DF2": {"on_each_member's_sign": {"agree": 2, "disagree": 0}, "on_each_pair's_order": {"agree": 1, "disagree": 0}, "mean_difference": 0.03, "mean_absolute_difference_as_percent_of_the_mean_size": 2.3, "mean_absolute_difference_in_changes_between_members_as_percent_of_their_mean_size": 0.0}, "RPBE against rev-vdW-DF2": {"on_each_member's_sign": {"agree": 2, "disagree": 0}, "on_each_pair's_order": {"agree": 1, "disagree": 0}, "mean_difference": 0.2, "mean_absolute_difference_as_percent_of_the_mean_size": 15.2, "mean_absolute_difference_in_changes_between_members_as_percent_of_their_mean_size": 22.1}}}]}